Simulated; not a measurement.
{"formula": "RbNiCl3", "space_group": "P6_3/mmc", "property": "altermagnetism and spin splitting", "method": {"name": "r²SCAN+U (U = 2.4 eV on Ni)", "program": "dft", "known_error": "Its classing of a given order agreed with a second analysis for all 137 antiferromagnets in our tests, so it is as sure as the calculated order and structure."}, "notes": ["These values belong to the calculated collinear order, which may well not be the real one, and another order would have others.", "The remaining notes are on the crystal's structure and ground state.", "In our tests on five chlorides and bromides, the gap in r²SCAN with a U was up to 1.5 eV too narrow.", "r²SCAN+U can choose the wrong magnetic order, or give one to a crystal that really has none."], "values": {"is_altermagnet": false, "largest_spin_moment_within_a_sphere_μB": 1.67, "best_other_order_less_best_altermagnet_meV_per_magnetic_atom": -1.0}, "measured": ["Measured: ordered moment 1.5 μB (hexagonal, for Ni, 4.2 K).", "Measured: ordered moment 1.6 μB (for Ni, extrapolated to 0 K)."], "structure": {"cell": {"a": 6.997, "c": 5.928}, "sites": [["Rb", "2c", "1/3", "2/3", 0.25], ["Ni", "2a", 0, 0, 0], ["Cl", "6h", 0.8425, 0.685, 0.25]], "relaxed_in": "r²SCAN+U (U = 2.4 eV on Ni)", "starting_structure": "a measured one from the Crystallography Open Database"}, "ground_state": {"method": "r²SCAN+U", "program": "dft", "energy_above_hull_meV_per_atom": 0, "magnetic_order": "antiferromagnetic"}, "notes_on_the_results": {"notes": ["In the calculated order, spins are opposed in all of the Ni–Ni pairs at 2.96 Å. The real crystal's pattern can be another.", "It isn't an altermagnet, since a translation takes one spin's atoms to the other's, which makes the two spins' bands the same at every k-point. Of the orders that were searched, the best altermagnet lies 1 meV per Ni higher. That compares the best order of each sort on the structure and k-points of the search's rougher runs, and so leaves out what each gains by relaxing. The two oppose about the same shares of the near pairs of spins, so a list of orders by those shares may show them as one."]}}